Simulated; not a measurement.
{"formula": "ZnC2O4·2H2O", "space_group": "C2/c", "property": "phonon spectrum", "method": {"name": "harmonic phonons by finite displacements in r²SCAN+rVV10", "program": "The DFT code for the forces and phonopy 4.13 for the interpolation, with our own scripts for the force constants and sums", "known_error": "In our tests of r²SCAN on insulators without moments, the highest optical frequency at Γ, without any longitudinal shift, was typically 1.3% from the measured one (91 crystals) and the entropy at 298 K 1.2% (62), with nine in ten within about 6 and 4%, but one soft polar mode was 30% too low."}, "notes": ["The force constants are from frozen waves at 6 distinct wavevectors, on a superlattice that is at least 10 Å across.", "The LO–TO splitting is from Born charges and ε∞ found by perturbation theory with r²SCAN.", "The optical frequencies at Γ are without the shift of the longitudinal modes.", "The sums over the modes are given whether or not the crystal survives to each temperature, and leave out anharmonicity and thermal expansion.", "An instability between the calculated wavevectors could be missed, as could a weak one to a uniform strain.", "The Debye temperature is that of a Debye spectrum with the same mean frequency, and can lie far from the usual one, which rests on the sound waves.", "Wavevectors q are in the reciprocal axes of the conventional cell.", "The remaining notes are on the crystal's structure and ground state.", "The gap in r²SCAN+rVV10 is typically 20 to 30% too narrow, by our tests."], "caution": "Some of these results are doubtful; see the notes after them.", "values": {"has_imaginary_modes": false, "highest_frequency_cm-1": 3582, "optical_frequencies_at_gamma_cm-1": [64, 81, 95, 116, 148, 152, 157, 162, 168, 177, 183, 184, 193, 196, 200, 203, 219, 235, 235, 249, 259, 263, 275, 277, 281, 296, 309, 337, 338, 449, 452, 465, 479, 482, 507, 537, 538, 587, 596, 605, 605, 752, 753, 779, 799, 842, 843, 850, 853, 861, 866, 872, 886, 923, 925, 1351, 1365, 1462, 1462, 1561, 1569, 1595, 1612, 1633, 1638, 1656, 1660, 3444, 3445, 3447, 3481, 3485, 3488, 3494, 3502], "highest_longitudinal_frequency_at_gamma_cm-1": 3582, "frequencies_at_zone_boundary_cm-1": {"q = (0, 0, 1/2)": [42, 42, 49, 49, 106, 106, 134, 134, 156, 156, 162, 162, 183, 183, 193, 193, 208, 208, 219, 219, 244, 244, 255, 255, 257, 257, 280, 280, 311, 311, 335, 335, 447, 447, 477, 477, 527, 527, 552, 552, 588, 588, 604, 604, 752, 752, 816, 816, 830, 830, 844, 844, 864, 864, 894, 894, 918, 918, 1371, 1371, 1461, 1461, 1564, 1564, 1606, 1606, 1638, 1638, 1656, 1656, 3444, 3444, 3456, 3456, 3485, 3485, 3557, 3557], "q = (1, 0, 0)": [49, 57, 62, 63, 95, 109, 124, 127, 144, 150, 162, 164, 174, 196, 200, 208, 217, 220, 224, 229, 234, 237, 240, 243, 259, 260, 275, 276, 296, 299, 352, 353, 437, 447, 480, 484, 511, 520, 540, 542, 573, 596, 603, 605, 749, 755, 801, 818, 835, 841, 850, 855, 863, 867, 898, 904, 920, 921, 1361, 1362, 1461, 1462, 1562, 1568, 1599, 1600, 1625, 1647, 1652, 1664, 3445, 3449, 3451, 3451, 3483, 3487, 3525, 3529], "q = (1/2, 1/2, 0)": [49, 70, 79, 84, 109, 124, 138, 141, 146, 166, 174, 177, 184, 189, 194, 207, 208, 209, 221, 222, 225, 229, 240, 248, 258, 263, 294, 308, 315, 325, 339, 344, 456, 460, 478, 482, 517, 530, 540, 541, 547, 560, 610, 612, 772, 784, 800, 810, 822, 826, 842, 844, 863, 878, 878, 882, 917, 919, 1344, 1350, 1459, 1460, 1575, 1582, 1587, 1591, 1655, 1673, 1678, 1717, 3445, 3447, 3454, 3455, 3486, 3493, 3499, 3502], "q = (1, 0, 1/2)": [51, 51, 64, 64, 75, 75, 122, 122, 145, 145, 176, 176, 183, 183, 187, 187, 198, 198, 228, 228, 233, 233, 249, 249, 265, 265, 283, 283, 299, 299, 348, 348, 451, 451, 478, 478, 493, 493, 537, 537, 593, 593, 605, 605, 753, 753, 792, 792, 842, 842, 859, 859, 881, 881, 884, 884, 926, 926, 1358, 1358, 1463, 1463, 1565, 1565, 1605, 1605, 1629, 1629, 1664, 1664, 3446, 3446, 3467, 3467, 3485, 3485, 3494, 3494], "q = (1/2, 1/2, 1/2)": [59, 62, 71, 92, 108, 120, 138, 141, 154, 155, 168, 179, 187, 190, 200, 204, 209, 216, 216, 218, 226, 231, 246, 254, 258, 259, 300, 303, 310, 315, 346, 347, 459, 459, 479, 480, 517, 529, 538, 542, 551, 556, 610, 611, 778, 780, 798, 799, 826, 832, 843, 844, 864, 873, 881, 883, 917, 917, 1346, 1348, 1459, 1460, 1580, 1584, 1584, 1590, 1656, 1666, 1686, 1715, 3445, 3448, 3451, 3457, 3489, 3489, 3501, 3501]}, "dispersion_cm-1": {"(ζ, 0, 0)": {"ζ = 0": [0, 0, 0, 64, 81, 95, 116, 148, 157, 162, 162, 168, 177, 183, 190, 193, 196, 200, 203, 219, 235, 236, 249, 263, 263, 277, 281, 291, 296, 309, 338, 351, 449, 452, 479, 482, 507, 517, 537, 538, 587, 596, 605, 605, 752, 753, 799, 802, 842, 843, 853, 860, 866, 867, 872, 886, 923, 925, 1360, 1365, 1462, 1462, 1563, 1569, 1595, 1612, 1633, 1638, 1656, 1661, 3445, 3447, 3451, 3481, 3485, 3494, 3502, 3524], "ζ = 1/2*": [28, 40, 59, 76, 78, 99, 128, 132, 137, 153, 161, 170, 180, 192, 197, 198, 204, 206, 215, 216, 243, 244, 246, 252, 255, 269, 279, 279, 300, 305, 343, 352, 446, 446, 481, 482, 506, 517, 539, 541, 585, 593, 604, 605, 751, 753, 801, 810, 840, 842, 849, 858, 862, 867, 889, 891, 922, 924, 1361, 1365, 1461, 1462, 1562, 1568, 1599, 1609, 1630, 1637, 1659, 1661, 3445, 3448, 3452, 3465, 3484, 3486, 3522, 3523], "ζ = 1": [49, 57, 62, 63, 95, 109, 124, 127, 144, 150, 162, 164, 174, 196, 200, 208, 217, 220, 224, 229, 234, 237, 240, 243, 259, 260, 275, 276, 296, 299, 352, 353, 437, 447, 480, 484, 511, 520, 540, 542, 573, 596, 603, 605, 749, 755, 801, 818, 835, 841, 850, 855, 863, 867, 898, 904, 920, 921, 1361, 1362, 1461, 1462, 1562, 1568, 1599, 1600, 1625, 1647, 1652, 1664, 3445, 3449, 3451, 3451, 3483, 3487, 3525, 3529]}, "(0, ζ, 0)": {"ζ = 0": [0, 0, 0, 64, 81, 95, 117, 148, 152, 157, 162, 172, 177, 183, 184, 193, 197, 200, 203, 219, 235, 235, 249, 259, 263, 275, 277, 296, 305, 330, 337, 338, 449, 456, 465, 479, 482, 507, 537, 538, 592, 596, 605, 605, 752, 779, 789, 799, 842, 843, 850, 853, 861, 867, 872, 886, 923, 925, 1351, 1365, 1462, 1462, 1561, 1569, 1595, 1614, 1633, 1656, 1660, 1749, 3444, 3445, 3447, 3481, 3485, 3488, 3502, 3505], "ζ = 1/2*": [49, 67, 69, 94, 108, 132, 132, 146, 150, 161, 165, 176, 177, 198, 201, 202, 207, 213, 222, 226, 230, 232, 235, 246, 258, 267, 299, 301, 310, 319, 345, 346, 458, 459, 477, 480, 521, 527, 531, 546, 555, 558, 609, 611, 771, 785, 799, 813, 820, 826, 842, 844, 861, 877, 879, 884, 917, 920, 1344, 1350, 1459, 1460, 1580, 1580, 1584, 1591, 1662, 1664, 1676, 1726, 3444, 3446, 3447, 3462, 3485, 3492, 3501, 3505], "ζ = 1": [49, 57, 62, 63, 95, 109, 124, 127, 144, 150, 162, 164, 174, 196, 200, 208, 217, 220, 224, 229, 234, 237, 240, 243, 259, 260, 275, 276, 296, 299, 352, 353, 437, 447, 480, 484, 511, 520, 540, 542, 573, 596, 603, 605, 749, 755, 801, 818, 835, 841, 850, 855, 863, 867, 898, 904, 920, 921, 1361, 1362, 1461, 1462, 1562, 1568, 1599, 1600, 1625, 1647, 1652, 1664, 3445, 3449, 3451, 3451, 3483, 3487, 3525, 3529]}, "(0, 0, ζ)": {"ζ = 0": [0, 0, 0, 64, 81, 95, 116, 148, 152, 157, 162, 168, 177, 183, 192, 193, 196, 200, 203, 219, 235, 236, 249, 261, 263, 277, 281, 296, 309, 315, 338, 338, 449, 452, 476, 479, 507, 537, 538, 568, 587, 596, 605, 606, 752, 753, 792, 799, 842, 843, 852, 853, 866, 868, 872, 886, 923, 925, 1365, 1375, 1462, 1462, 1561, 1569, 1595, 1612, 1633, 1638, 1656, 1660, 3445, 3445, 3447, 3481, 3485, 3494, 3502, 3582], "ζ = 1/4*": [20, 24, 55, 69, 71, 107, 123, 144, 154, 157, 161, 162, 179, 190, 191, 195, 196, 200, 213, 220, 239, 243, 245, 259, 262, 272, 279, 291, 310, 311, 336, 336, 448, 449, 476, 478, 515, 534, 543, 561, 585, 594, 605, 605, 752, 753, 799, 808, 840, 841, 844, 847, 863, 866, 885, 890, 921, 922, 1367, 1374, 1461, 1462, 1562, 1568, 1599, 1611, 1635, 1639, 1655, 1659, 3444, 3445, 3449, 3470, 3485, 3485, 3529, 3576], "ζ = 1/2": [42, 42, 49, 49, 106, 106, 134, 134, 156, 156, 162, 162, 183, 183, 193, 193, 208, 208, 219, 219, 244, 244, 255, 255, 257, 257, 280, 280, 311, 311, 335, 335, 447, 447, 477, 477, 527, 527, 552, 552, 588, 588, 604, 604, 752, 752, 816, 816, 830, 830, 844, 844, 864, 864, 894, 894, 918, 918, 1371, 1371, 1461, 1461, 1564, 1564, 1606, 1606, 1638, 1638, 1656, 1656, 3444, 3444, 3456, 3456, 3485, 3485, 3557, 3557]}}, "density_of_states": {"bin_width_cm-1": 200, "percent_of_modes": [20, 21, 13, 6, 14, 0, 3, 7, 6, 0, 0, 0, 0, 0, 0, 0, 0, 10]}, "mean_frequency_cm-1": 910, "mean_frequency_by_element_cm-1": {"Zn": 169, "H": 1703, "C": 968, "O": 486}, "debye_temperature_of_the_mean_frequency_K": 1746, "widest_gap_cm-1": 1694, "branch_groups": [{"branches": 32, "range_cm-1": [0, 357], "kinetic_energy_percent": {"O": 70, "Zn": 19}}, {"branches": 10, "range_cm-1": [437, 596], "kinetic_energy_percent": {"O": 48, "H": 35, "C": 17}}, {"branches": 2, "range_cm-1": [603, 612], "kinetic_energy_percent": {"O": 82, "C": 16}}, {"branches": 12, "range_cm-1": [749, 904], "kinetic_energy_percent": {"H": 61, "C": 19, "O": 19}}, {"branches": 2, "range_cm-1": [915, 926], "kinetic_energy_percent": {"O": 63, "C": 21, "H": 17}}, {"branches": 2, "range_cm-1": [1344, 1375], "kinetic_energy_percent": {"O": 55, "C": 45}}, {"branches": 2, "range_cm-1": [1459, 1463], "kinetic_energy_percent": {"C": 62, "O": 37}}, {"branches": 4, "range_cm-1": [1561, 1614], "kinetic_energy_percent": {"H": 83}}, {"branches": 4, "range_cm-1": [1625, 1749], "kinetic_energy_percent": {"C": 64, "O": 25, "H": 11}}, {"branches": 8, "range_cm-1": [3443, 3582], "kinetic_energy_percent": {"H": 94}}], "zero_point_energy_meV_per_atom": 169.3, "vibrational_free_energy_meV_per_atom": {"50 K": 169, "100 K": 168, "200 K": 161, "298 K": 149, "600 K": 88, "1000 K": -36}, "vibrational_entropy_J_per_K_mol_atoms": {"50 K": 1.1, "100 K": 3.7, "200 K": 9.1, "298 K": 13.8, "600 K": 24.7, "1000 K": 34.6}, "isochoric_heat_capacity_J_per_K_mol_atoms": {"50 K": 2.1, "100 K": 5.7, "200 K": 10.2, "298 K": 13.1, "600 K": 18.0, "1000 K": 20.8}, "isochoric_specific_heat_at_298_K_J_per_g_K": 0.9, "mean_on_site_force_constant_N_per_m": {"Zn": 157, "H": 265, "C": 881, "O": 482}, "rms_displacement_along_one_axis_at_298_K_Å": null, "rms_displacement_along_one_axis_at_0_K_Å": null, "rms_displacement_by_axis_at_298_K_Å": null}, "structure": {"cell": {"a": 11.032, "b": 5.413, "c": 9.4, "beta": 124.39}, "sites": [["Zn", "4e", 0, 0.0595, 0.25], ["H", "8f", 0.1687, 0.1533, 0.1446], ["H", "8f", 0.2309, 0.378, 0.6525], ["C", "8f", 0.0511, 0.4388, 0.8502], ["O", "8f", 0.0886, 0.2325, 0.9233], ["O", "8f", 0.0884, 0.3548, 0.4242], ["O", "8f", 0.1854, 0.052, 0.2404]], "relaxed_in": "r²SCAN+rVV10", "starting_structure": "a measured one from the Crystallography Open Database"}, "ground_state": {"method": "r²SCAN+rVV10", "program": "dft", "energy_above_hull_meV_per_atom": 36, "magnetic_order": "none"}, "notes_on_the_results": {"notes": ["No mode is imaginary at the wavevectors that were calculated. Between them the interpolation dips to 6i cm⁻¹ in a few modes, which is probably its own error.", "The zone's boundary is listed only where a wave doubles the cell. The softest mode there has 45% of its kinetic energy on O, 41% on Zn and 13% on C, and moves the atoms mostly along b.", "The displacements are unsettled and may be far off, and the sums at 50 to 200 K are less sure than the rest, since they rest on the longest waves, which the interpolation makes too soft.", "The dispersion's lines are in the reciprocal axes of the conventional cell, and run from Γ up to the wave that doubles the primitive cell. A point with * is interpolated, which is least sure for the lowest branches, and can make a real mode imaginary. At ζ = 0 the longitudinal modes have their shift for that direction. Here the interpolation may well make the lowest modes too soft.", "The remaining notes are on the crystal's structure and ground state.", "Its volume ends 7% smaller and its cell's a ends 6% shorter than in the measured structure from which it began. The calculation leaves out thermal and zero-point expansion."]}, "run_times": {"this_property": ["r²SCAN+rVV10 single point (26 atoms, 48 k-points): 13 s on 4 vCPUs (AMD EPYC).", "r²SCAN+rVV10 single point, 178 runs: from 5 s (26 atoms, 48 k-points) to 16 s (52 atoms, 24 k-points) on 16 vCPUs (AMD EPYC), summing to 32 min.", "r²SCAN DFPT permittivity and Born charges with their ground state (26 atoms, 48 k-points, further k-points of its own for the field's response): 16 s on 16 vCPUs (AMD EPYC).", "phonopy, phonon spectrum and thermal properties from given force constants (26 atoms): 15 s on 4 vCPUs (AMD EPYC).", "phonopy, phonon density of states from given force constants (26 atoms): 6 s on 4 vCPUs (AMD EPYC).", "phonopy, phonon dispersion from given force constants (26 atoms): 2 s on 4 vCPUs (AMD EPYC).", "Together these used 8.7 vCPU-hours."]}}